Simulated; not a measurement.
{"formula": "In3AlN4", "space_group": "Cm", "property": "surface energy and band edges", "of": {"face": "(1 0 0)", "terminations": ["N, with N at 0.16 Å and InAl at 0.69 Å beneath it as cut", "In, with In at 0.15 Å and N at 0.75 Å beneath it as cut"]}, "method": {"name": "r²SCAN on a slab", "program": "dft"}, "notes": ["The cut breaks 9.8 In–N (2.18 to 2.19 Å) bonds per nm², for the two new faces together.", "The slab's two sides differ, so its energy and stress are their means, and any pair of numbers is in the order of the terminations.", "The slab is bare and stoichiometric. A learned potential (PET-OMat) chose its cut."], "caution": "Some of these results are doubtful; see the notes after them.", "structure": {"cell": {"a": 12.596, "b": 3.421, "c": 5.952, "beta": 117.86}, "sites": [["In", "2a", 0, 0, 0], ["In", "2a", 0.2424, 0, 0.9055], ["In", "2a", 0.4867, 0, 0.4897], ["Al", "2a", 0.7442, 0, 0.4169], ["N", "2a", 0.1964, 0, 0.2227], ["N", "2a", 0.4326, 0, 0.0973], ["N", "2a", 0.6818, 0, 0.6555], ["N", "2a", 0.9157, 0, 0.5901]], "relaxed_in": "r²SCAN", "starting_structure": "an ordered model of a disordered alloy, made by putting other elements into a structure from the Materials Project or the Crystallography Open Database and relaxing it with the learned potential PET-OMat", "slab": {"atoms": 32, "thickness_A": 22.3, "surface_cell": {"a": 3.42, "b": 5.95, "gamma": 90.0}}}, "values": {"mean_surface_energy_J_per_m2": null, "ionisation_energy_eV": null, "electron_affinity_eV": null}, "ground_state": {"method": "r²SCAN", "program": "dft", "energy_above_hull_meV_per_atom": 69, "magnetic_order": "none"}, "notes_on_the_results": {"notes": ["As cut, the slab seems to have an electric field inside, from a polar cut or from charge that passes between its sides, and it wasn't relaxed. Another termination of this face needn't have one. Such a field tilts a slab's levels, and makes its energy depend on its thickness. So its figures are unreliable, and none is given as a value.", "The remaining notes are on the crystal's structure and ground state.", "At its size, the gap in r²SCAN is typically 20 to 40% too narrow, by our tests, and can be under half the real one."], "on_the_method": {"known_error": "None applies, since it gives no value."}}, "run_times": {"this_property": ["The learned potential PET-OMat, first guess at the structure, which DFT may not use (8 atoms): 9 s on 4 vCPUs (AMD EPYC).", "The learned potential PET-OMat, screening and relaxations of candidate slabs, 5 runs (at most 128 atoms): from 29 s (1 face) to 4.2 min (14 faces) on 16 vCPUs, summing to 7.6 min.", "r²SCAN relaxation in a fixed cell, 11 runs (cell with vacuum): from 21 s (24 atoms, 28 k-points, 4 steps) to 5.2 min (64 atoms, 36 k-points, 12 steps) on 16 vCPUs (AMD EPYC), summing to 13 min.", "r²SCAN single point, 25 runs: from 12 s (16 atoms, 175 k-points) to 3.2 min (64 atoms, 72 k-points, cell with vacuum) on 16 vCPUs (AMD EPYC), summing to 27 min.", "r²SCAN single point, 4 runs (8 atoms): from 18 s to 20 s (both of those: 315 k-points) on 4 vCPUs (AMD EPYC), summing to 76 s.", "r²SCAN single point with band energies (72 atoms, 15 k-points, bands at 22 k-points, cell with vacuum): 81 s on 16 vCPUs (AMD EPYC).", "r²SCAN single point with band energies, 2 runs (8 atoms, bands at 1 k-point): 9 s (135 k-points) and 12 s (225 k-points) on 4 vCPUs (AMD EPYC).", "HSE06 single point (8 atoms, 135 k-points): 15 s on 16 vCPUs (Intel Xeon).", "HSE06 single point, 4 runs (cell with vacuum): from 6.7 min (48 atoms, 6 k-points) to 36 min (48 atoms, 12 k-points) on 16 vCPUs (AMD EPYC), summing to 64 min.", "Together these used 30 vCPU-hours.", "These runs were for 5 cuts of its faces together."]}}